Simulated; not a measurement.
{"formula": "CaNi5In7", "space_group": "Imm2", "property": "Bader charges", "method": {"name": "r²SCAN, with Bader's analysis of the density", "program": "our DFT code", "known_error": "In our tests on over 100 crystals, our DFT code's and VASP's mean charges of an element differed by 0.01 e in the median, and by about 0.3 e at most, in perchlorates, where our DFT code's match a calculation with all the electrons."}, "notes": ["Sites are numbered by element in the order of the structure's list, and are given only where an element's atoms differ by 0.05 e or more.", "A Bader charge is not an oxidation state: in a salt it's usually smaller, and in an alloy it also counts how the atoms share the space.", "Our own script averages the atoms' charges, and gives any maximum of the density on a bond between two like atoms of a non-metal or metalloid to those atoms.", "Electrons between the atoms, as in an electride, count as an atom's unless the density has a maximum there."], "values": {"mean_charges_e": {"Ca": 1.34, "Ni": -0.38, "In": 0.08}, "charges_of_unlike_sites_e": {"In1": 0.02, "In2": 0.15, "In3": 0.01, "In4": 0.05, "In5": 0.13}, "mean_basin_volumes_Å3": {"Ca": 13.6, "Ni": 14.9, "In": 20.1}}, "structure": {"cell": {"a": 5.411, "b": 9.236, "c": 9.162}, "sites": [["Ca", "2a", 0, 0, 0], ["Ni", "2b", 0, 0.5, 0.2645], ["Ni", "8e", 0.2413, 0.2532, 0.751], ["In", "2a", 0, 0, 0.3446], ["In", "2a", 0, 0, 0.6744], ["In", "2b", 0, 0.5, 0.7324], ["In", "4d", 0, 0.3048, 0.4831], ["In", "4d", 0, 0.3367, 0.0223]], "relaxed_in": "r²SCAN", "starting_structure": "a calculated one from the Alexandria database"}, "ground_state": {"method": "r²SCAN", "program": "our DFT code", "energy_above_hull_meV_per_atom": 109, "magnetic_order": "none"}, "run_times": {"this_property": ["Our DFT code, r²SCAN single point with Bader charges (13 atoms, 384 k-points): 41 s on 16 vCPUs (Intel Xeon)."]}}